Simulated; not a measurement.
{"material": "amorphous B₀.₆Zn₀.₄O₀.₇₉N₀.₃₄ on Si", "family": "amorphous insulators on silicon, germanium and other cubic channels", "design": {"channel": "Si", "host": "B", "guest": "Zn", "share": 0.4, "nitrogen": 0.3}, "what": "one cell of amorphous B₀.₆Zn₀.₄O₀.₇₉N₀.₃₄", "formula": "Zn27B41N23O54", "method": "Quenched from the melt with the learned potential PET-MAD, which also gave the vibrations, and relaxed with its cell in r²SCAN (our DFT code). The gap with vibrations is from one snapshot, so its difference from the gap at rest is noisy. A gap is at Γ. It passes over one filled level for every 20 anions, and up to as many empty ones that are spread over fewer than ten atoms. The optical permittivity is from r²SCAN in VASP.", "check_against_measurements": {"summary": "This method failed its check, against internal photoemission from one group on 12 channels and photoemission from seven groups on silicon. Between channels, a change in the insulator's conduction edge over the channel's valence edge was 0.68 eV off (root mean square), where 0.5 was allowed and predicting no change gives 0.70. A change of insulator was 0.69 eV off for electrons, against 0.64, and 0.87 for holes, against 0.92. Without silica, both were about twice as far off as predicting no change. Against internal photoemission, the conduction edges of insulators other than silica lay 0.5 eV too low on silicon, on average, and 0.5 eV too high on germanium. Barriers for holes were 0.7 eV too high on average, and Al₂O₃'s and HfO₂'s on silicon 0.9 to 2.3 eV too high. Nine of the alloy channels weren't compared, SiGe among them. The channel's gap, which the barrier for electrons subtracts, is unchecked, as are the density, the permittivity and the bonds.", "properties": {}}, "caveats": ["By our own rule, a cell is partly crystallised if its cations' strongest Bragg peak is over half a perfect crystal's. Glassy ones have 0.15 to 0.4 of it, and some lie between.", "The hybrid's gaps of these glasses can miss those of real films by about 2 eV either way. Silica's is 9.9 eV against a measured 8.9 (Afanas'ev and Stesmans, 2000)."], "quench_ps": 14.7, "partly_crystallised": false, "density_g_cm3": 3.048, "optical_permittivity_zz": 2.917, "gap_ev": {"r2scan": 3.128, "hse06": 4.195, "dielectric_dependent_pbe0": 5.775, "dielectric_dependent_pbe0_with_vibrations": 5.771}, "cations": {"B": {"anions_around": 2.902, "median_bond_angstrom": 1.394}, "Zn": {"anions_around": 3.852, "median_bond_angstrom": 1.983}}, "largest_force_left_ev_angstrom": 0.029, "structure_from_learned_potential": {"lattice_angstrom": [[12.265, 0.0, 0.0], [0.0, 12.265, 0.0], [0.0, 0.0, 12.265]], "sites_fractional": [["O", 0.4681, 0.8803, 0.0082], ["N", 0.785, 0.9513, 0.9526], ["N", 0.3994, 0.6586, 0.2165], ["B", 0.2537, 0.3756, 0.1827], ["O", 0.5351, 0.1209, 0.5778], ["N", 0.1078, 0.7606, 0.4783], ["N", 0.3426, 0.4581, 0.1738], ["O", 0.9747, 0.3652, 0.2716], ["O", 0.6117, 0.0024, 0.0416], ["N", 0.716, 0.289, 0.2966], ["B", 0.0548, 0.6909, 0.5364], ["O", 0.8347, 0.5784, 0.6006], ["O", 0.4852, 0.0198, 0.7291], ["B", 0.1025, 0.1003, 0.3184], ["B", 0.5594, 0.9038, 0.0672], ["N", 0.9498, 0.3206, 0.6397], ["O", 0.5528, 0.1099, 0.3862], ["B", 0.3501, 0.5721, 0.144], ["N", 0.8063, 0.7713, 0.8499], ["B", 0.2141, 0.1716, 0.0987], ["Zn", 0.4071, 0.4483, 0.3191], ["O", 0.0408, 0.8549, 0.1279], ["O", 0.1663, 0.8613, 0.7501], ["Zn", 0.7171, 0.6, 0.3461], ["N", 0.4039, 0.3361, 0.9277], ["B", 0.2583, 0.8372, 0.815], ["B", 0.3038, 0.307, 0.8994], ["B", 0.0021, 0.5968, 0.8486], ["N", 0.6699, 0.5414, 0.831], ["B", 0.7443, 0.2675, 0.4066], ["Zn", 0.3956, 0.9267, 0.6415], ["O", 0.3656, 0.6889, 0.5418], ["B", 0.9161, 0.7857, 0.8661], ["Zn", 0.3917, 0.692, 0.7179], ["N", 0.9719, 0.0116, 0.6603], ["O", 0.9549, 0.3176, 0.9243], ["N", 0.3244, 0.882, 0.5146], ["B", 0.0539, 0.107, 0.9838], ["O", 0.2896, 0.82, 0.1769], ["B", 0.4485, 0.0764, 0.3547], ["Zn", 0.0689, 0.9821, 0.784], ["Zn", 0.9984, 0.5598, 0.0626], ["Zn", 0.0973, 0.3304, 0.9919], ["Zn", 0.1594, 0.5966, 0.6863], ["N", 0.2765, 0.7518, 0.3643], ["B", 0.0767, 0.759, 0.1766], ["B", 0.7518, 0.7688, 0.5052], ["O", 0.6387, 0.8654, 0.8376], ["O", 0.7822, 0.5344, 0.219], ["N", 0.5422, 0.6362, 0.6986], ["O", 0.6144, 0.1605, 0.7551], ["O", 0.9605, 0.0428, 0.0169], ["O", 0.0543, 0.4242, 0.106], ["O", 0.0893, 0.7475, 0.2852], ["O", 0.9997, 0.7095, 0.8639], ["Zn", 0.177, 0.8624, 0.5897], ["O", 0.0319, 0.1669, 0.5498], ["B", 0.568, 0.5512, 0.7762], ["B", 0.7732, 0.5881, 0.1201], ["O", 0.2365, 0.8047, 0.9228], ["O", 0.8481, 0.5662, 0.037], ["Zn", 0.42, 0.3128, 0.0941], ["B", 0.8583, 0.3252, 0.5656], ["B", 0.0636, 0.3935, 0.2141], ["Zn", 0.9138, 0.371, 0.7775], ["B", 0.6871, 0.4377, 0.8808], ["B", 0.8998, 0.966, 0.9583], ["B", 0.4937, 0.6397, 0.2877], ["Zn", 0.655, 0.7442, 0.7213], ["Zn", 0.4851, 0.9089, 0.8512], ["O", 0.1073, 0.2219, 0.7166], ["N", 0.0917, 0.1055, 0.8761], ["O", 0.5649, 0.2776, 0.1553], ["B", 0.3233, 0.7461, 0.2536], ["O", 0.1306, 0.1971, 0.3634], ["O", 0.6974, 0.1309, 0.9285], ["B", 0.5005, 0.389, 0.8851], ["O", 0.1677, 0.3959, 0.2555], ["O", 0.4865, 0.4682, 0.801], ["N", 0.8472, 0.28, 0.4605], ["B", 0.3684, 0.3855, 0.5414], ["B", 0.741, 0.8642, 0.8803], ["O", 0.1695, 0.0122, 0.2992], ["B", 0.1606, 0.7543, 0.3711], ["B", 0.8551, 0.3419, 0.967], ["N", 0.2789, 0.5849, 0.7686], ["N", 0.6052, 0.3693, 0.9234], ["O", 0.2566, 0.073, 0.0875], ["O", 0.7726, 0.3945, 0.6078], ["O", 0.3602, 0.1214, 0.4119], ["O", 0.3179, 0.615, 0.0442], ["O", 0.0962, 0.176, 0.0658], ["Zn", 0.2613, 0.9984, 0.4318], ["Zn", 0.2375, 0.5842, 0.9174], ["O", 0.7955, 0.3975, 0.8855], ["B", 0.3303, 0.7715, 0.4762], ["O", 0.4911, 0.5776, 0.3785], ["N", 0.0266, 0.6219, 0.6164], ["B", 0.1344, 0.2011, 0.8221], ["B", 0.7066, 0.1304, 0.8093], ["O", 0.5984, 0.8359, 0.1443], ["N", 0.2007, 0.2827, 0.8798], ["Zn", 0.9757, 0.2457, 0.3825], ["Zn", 0.5906, 0.3889, 0.4715], ["Zn", 0.3413, 0.4483, 0.7315], ["Zn", 0.7318, 0.6467, 0.9319], ["B", 0.5472, 0.1015, 0.687], ["N", 0.2673, 0.2717, 0.1319], ["O", 0.1286, 0.002, 0.537], ["B", 0.0299, 0.2384, 0.6368], ["B", 0.6282, 0.7289, 0.1573], ["O", 0.6899, 0.5185, 0.4849], ["O", 0.5957, 0.6825, 0.2605], ["B", 0.6982, 0.0298, 0.9797], ["Zn", 0.6577, 0.2695, 0.0299], ["B", 0.6036, 0.3024, 0.2599], ["Zn", 0.0109, 0.9852, 0.1916], ["N", 0.6934, 0.6677, 0.0872], ["O", 0.0734, 0.5397, 0.9075], ["O", 0.3283, 0.3794, 0.4365], ["Zn", 0.353, 0.7764, 0.0369], ["O", 0.436, 0.0038, 0.2753], ["B", 0.0446, 0.0578, 0.5786], ["O", 0.7269, 0.8089, 0.5965], ["Zn", 0.0975, 0.7989, 0.9856], ["O", 0.6578, 0.2384, 0.4849], ["B", 0.9266, 0.5827, 0.6613], ["N", 0.3662, 0.838, 0.7746], ["O", 0.7768, 0.7319, 0.4129], ["O", 0.9644, 0.8862, 0.9037], ["O", 0.0916, 0.6784, 0.1011], ["Zn", 0.2691, 0.246, 0.3978], ["N", 0.8019, 0.0973, 0.759], ["O", 0.993, 0.0941, 0.29], ["B", 0.7643, 0.4967, 0.565], ["O", 0.3096, 0.3471, 0.6256], ["B", 0.5817, 0.1548, 0.4826], ["Zn", 0.8249, 0.3699, 0.2163], ["O", 0.8104, 0.3137, 0.063], ["O", 0.4689, 0.4363, 0.5587], ["B", 0.8828, 0.0575, 0.7056], ["Zn", 0.3048, 0.9821, 0.2002], ["O", 0.9319, 0.551, 0.7712], ["O", 0.5308, 0.3502, 0.33], ["Zn", 0.4964, 0.5948, 0.5448]]}, "structure_after_r2scan": {"lattice_angstrom": [[12.366, -0.454, -0.16], [-0.454, 12.236, -0.265], [-0.16, -0.265, 12.248]], "sites_fractional": [["O", 0.4752, 0.8836, 0.0179], ["N", 0.7921, 0.9462, 0.9631], ["N", 0.3973, 0.6681, 0.2265], ["B", 0.2521, 0.3842, 0.1897], ["O", 0.546, 0.1199, 0.5813], ["N", 0.1117, 0.7666, 0.4826], ["N", 0.3433, 0.4635, 0.1722], ["O", 0.9712, 0.36, 0.2611], ["O", 0.63, 0.0014, 0.0573], ["N", 0.7094, 0.2892, 0.2863], ["B", 0.0566, 0.695, 0.5374], ["O", 0.8325, 0.5875, 0.5976], ["O", 0.5122, 0.0243, 0.7398], ["B", 0.0992, 0.0931, 0.339], ["B", 0.5696, 0.9032, 0.0776], ["N", 0.951, 0.3132, 0.6286], ["O", 0.5539, 0.0934, 0.3892], ["B", 0.35, 0.5793, 0.1466], ["N", 0.8043, 0.7682, 0.8488], ["B", 0.1926, 0.1807, 0.12], ["Zn", 0.4125, 0.452, 0.3197], ["O", 0.0557, 0.8585, 0.1256], ["O", 0.1743, 0.8595, 0.7594], ["Zn", 0.7146, 0.595, 0.3428], ["N", 0.3975, 0.3346, 0.9377], ["B", 0.2649, 0.8351, 0.8225], ["B", 0.295, 0.3176, 0.9039], ["B", 0.9976, 0.5978, 0.8475], ["N", 0.665, 0.5314, 0.8222], ["B", 0.7412, 0.2683, 0.3944], ["Zn", 0.4078, 0.9308, 0.6559], ["O", 0.3704, 0.7028, 0.5446], ["B", 0.9147, 0.7859, 0.8676], ["Zn", 0.3952, 0.6941, 0.725], ["N", 0.9777, 0.9825, 0.6628], ["O", 0.9418, 0.3152, 0.9103], ["N", 0.3311, 0.8952, 0.525], ["B", 0.0573, 0.1216, 0.9801], ["O", 0.2851, 0.8183, 0.1823], ["B", 0.4484, 0.0776, 0.3463], ["Zn", 0.0794, 0.9765, 0.7888], ["Zn", 0.9898, 0.5661, 0.0654], ["Zn", 0.0842, 0.3545, 0.973], ["Zn", 0.1573, 0.5958, 0.684], ["N", 0.2765, 0.7619, 0.3701], ["B", 0.0833, 0.7664, 0.1788], ["B", 0.75, 0.7679, 0.5074], ["O", 0.6404, 0.8558, 0.8471], ["O", 0.7801, 0.5339, 0.2149], ["N", 0.5363, 0.6303, 0.704], ["O", 0.6604, 0.1599, 0.7415], ["O", 0.9691, 0.0518, 0.0175], ["O", 0.042, 0.4308, 0.0988], ["O", 0.0887, 0.7598, 0.2887], ["O", 0.9946, 0.7109, 0.8691], ["Zn", 0.188, 0.8694, 0.5991], ["O", 0.0105, 0.1419, 0.5517], ["B", 0.56, 0.543, 0.7751], ["B", 0.7699, 0.5868, 0.118], ["O", 0.2414, 0.796, 0.927], ["O", 0.8419, 0.5669, 0.034], ["Zn", 0.415, 0.3173, 0.1003], ["B", 0.8631, 0.3219, 0.5518], ["B", 0.0562, 0.3977, 0.2039], ["Zn", 0.9049, 0.3686, 0.7622], ["B", 0.6803, 0.4272, 0.8663], ["B", 0.9057, 0.9675, 0.9603], ["B", 0.4936, 0.6476, 0.2931], ["Zn", 0.6636, 0.7331, 0.7257], ["Zn", 0.4981, 0.9104, 0.8614], ["O", 0.0972, 0.2196, 0.7124], ["N", 0.0965, 0.1116, 0.8747], ["O", 0.5595, 0.2789, 0.1437], ["B", 0.3214, 0.7519, 0.2611], ["O", 0.1304, 0.1969, 0.3781], ["O", 0.7032, 0.116, 0.9254], ["B", 0.4919, 0.3836, 0.8846], ["O", 0.161, 0.4097, 0.2448], ["O", 0.4745, 0.4618, 0.8041], ["N", 0.8469, 0.2757, 0.4447], ["B", 0.3582, 0.3812, 0.5271], ["B", 0.7435, 0.8587, 0.8868], ["O", 0.1657, 0.0071, 0.3347], ["B", 0.1611, 0.7651, 0.375], ["B", 0.8444, 0.3392, 0.9522], ["N", 0.2764, 0.5839, 0.7675], ["N", 0.5971, 0.358, 0.9097], ["O", 0.1954, 0.0704, 0.1266], ["O", 0.7882, 0.3971, 0.5967], ["O", 0.3697, 0.1334, 0.4023], ["O", 0.3194, 0.6172, 0.0468], ["O", 0.0978, 0.205, 0.0578], ["Zn", 0.27, 0.0206, 0.4609], ["Zn", 0.2362, 0.5933, 0.9156], ["O", 0.7863, 0.3899, 0.8693], ["B", 0.3334, 0.7835, 0.4824], ["O", 0.4922, 0.5877, 0.3836], ["N", 0.0273, 0.6249, 0.6153], ["B", 0.1288, 0.2083, 0.8168], ["B", 0.731, 0.1133, 0.811], ["O", 0.6045, 0.8299, 0.1471], ["N", 0.1916, 0.3038, 0.8729], ["Zn", 0.9741, 0.2381, 0.369], ["Zn", 0.5814, 0.3837, 0.4696], ["Zn", 0.328, 0.446, 0.7257], ["Zn", 0.7307, 0.6404, 0.9308], ["B", 0.5738, 0.1025, 0.6885], ["N", 0.2689, 0.267, 0.1671], ["O", 0.1484, 0.0169, 0.5717], ["B", 0.0201, 0.2267, 0.6296], ["B", 0.6309, 0.724, 0.157], ["O", 0.6941, 0.5077, 0.4752], ["O", 0.5973, 0.6771, 0.2577], ["B", 0.7102, 0.0235, 0.987], ["Zn", 0.6473, 0.2636, 0.0172], ["B", 0.5999, 0.3043, 0.25], ["Zn", 0.0374, 0.0034, 0.1692], ["N", 0.693, 0.6635, 0.0864], ["O", 0.0673, 0.5447, 0.9066], ["O", 0.3235, 0.3732, 0.4195], ["Zn", 0.3566, 0.7812, 0.0471], ["O", 0.426, 0.0122, 0.2577], ["B", 0.0469, 0.0452, 0.5902], ["O", 0.72, 0.8052, 0.5983], ["Zn", 0.1026, 0.7947, 0.9869], ["O", 0.6554, 0.2442, 0.4766], ["B", 0.9258, 0.5874, 0.6577], ["N", 0.3718, 0.8417, 0.7838], ["O", 0.7771, 0.7318, 0.4153], ["O", 0.9661, 0.8888, 0.906], ["O", 0.095, 0.68, 0.106], ["Zn", 0.2775, 0.238, 0.3398], ["N", 0.8216, 0.0655, 0.7739], ["O", 0.9953, 0.0816, 0.2926], ["B", 0.7697, 0.4958, 0.5554], ["O", 0.2952, 0.3492, 0.6092], ["B", 0.5849, 0.1512, 0.4829], ["Zn", 0.8215, 0.3684, 0.2065], ["O", 0.8014, 0.3149, 0.0487], ["O", 0.4627, 0.4332, 0.5505], ["B", 0.8917, 0.0259, 0.7098], ["Zn", 0.2792, 0.9802, 0.2206], ["O", 0.9292, 0.55, 0.7643], ["O", 0.5299, 0.3532, 0.3191], ["Zn", 0.484, 0.5968, 0.5483]]}, "run_times": ["r²SCAN and HSE06 on the channel's crystal in our DFT code (8 atoms): 26 s on 16 vCPUs (Intel Xeon).", "melt, quench and vibrations of the glass with PET-MAD, 6 runs (145 atoms): 1,490 to 4,319 s each on 4 vCPUs (AMD EPYC, Intel Xeon).", "r²SCAN relaxation of the glass in our DFT code, 6 runs (145 atoms): 373 to 1,605 s each on 16 vCPUs (AMD EPYC, Intel Xeon).", "levels of the glass in our DFT code, once with HSE06 and twice with dielectric-dependent PBE0, 6 runs (145 atoms): 395 to 650 s each on 16 vCPUs (AMD EPYC, Intel Xeon).", "melt and quench of the insulator on the channel with PET-MAD, 10 runs (262 atoms): 1,441 to 2,461 s each on 16 vCPUs (AMD EPYC).", "r²SCAN relaxation of the stack in our DFT code, 10 runs (262 atoms): 162 to 548 s each on 16 vCPUs (AMD EPYC, Intel Xeon)."]}